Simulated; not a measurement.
{"stack_from_the_bottom_up": "Ta-terminated rock-salt TaN(111) | Ir(111)", "subject": "The electrical resistance and the adhesion of a clean, sharp join of two conductors, as at the floor of a via in a chip's wiring.", "series": ["Sharp joins of Ir and rock-salt TaN (what changes is their faces or their orientation, and with those the strains of the match)", "Sharp joins with Ta-terminated rock-salt TaN(111) (what changes is the other conductor, and with it the match of the lattices)", "Sharp joins with Ir(111) (what changes is the other conductor, and with it the match of the lattices)"], "method": {"structure": "Plane-wave PAW r²SCAN in our DFT code, at 0 K, with a smooth cutoff centred on 570 eV and no spin–orbit coupling. The slab has 44 atoms and 25 Å², with vacuum beyond it and a dipole correction. Its crystals share one plane lattice, at which each bulk was relaxed along the normal. Each lead's outer planes keep that bulk's spacing, and the upper ones move as one block. The rest was relaxed with 28 k-points in the plane and 0.2 eV of Gaussian smearing, without spin.", "search": "The learned potentials PET-MAD-XS and PET-MAD proposed forms, in 360 relaxations and short anneals. Those varied each crystal's translation and twin, and the number of each lead's atoms at its face (by whole formula units), which come from or go to its bulk. 2 of 2 independent searches ended within 0.01 J/m² of PET-MAD's lowest. r²SCAN relaxed 4 forms, and the lowest that kept both leads' crystals whole is given. The faces, their terminations and orientation, and the repeat were chosen, and not searched. The interfaces were kept sharp, so mixing and reaction weren't tried. A separate search, which let N move, follows the structure.", "resistance": "Landauer transmission at zero bias between two semi-infinite perfect crystals, from plane-wave PAW DFT in our DFT code, in r²SCAN, PBEsol, LAK (the meta-GGA of Lebeda, Aschebrock and Kümmel) and PBEsol+SOC (with spin–orbit coupling), all on one structure. The junction's potential comes from a slab of 91 atoms, with about 15 Å or more of each crystal, k-points that span 38 Å or more, a Gaussian smearing of 0.1 eV and no search for lower electronic states. Each crystal's potential comes from a bulk run of its own. The plane waves fade out smoothly around 570 eV in r²SCAN, 480 eV in PBEsol, 570 eV in LAK and 480 eV in PBEsol+SOC. The conductance per area, G, is averaged over the electrons' energies at 300 K, with the atoms at rest, and is summed over 202 inequivalent k-points in r²SCAN, on a fixed mesh of 20×20. With G₁ and G₂ the perfect crystals' ballistic conductances, the specific resistance is 1/G − (1/G₁ + 1/G₂)/2, a formula that takes the arriving electrons' directions to be randomised. 1 fΩ m² is 10⁻¹⁵ Ω m².", "adhesion": "The work of adhesion parts two materials. A bare lead is left with a perfect, pure face, for which any atoms come from or go to its bulk. Each half keeps the stack's plane lattice, and was shaken and relaxed by r²SCAN, with no search for reconstructions. The energies are single points with 66 k-points and 0.15 eV of smearing, extrapolated to none, each with a search for lower electronic states, which tries other magnetic orders in r²SCAN only. PBEsol and RPBE use r²SCAN's structures, scaled evenly to their own mean volume of the two leads."}, "checks_and_errors": {"resistance": "This method missed its lab check. On sharp joins of 27 pairs of elemental metals, the main method differed from the resistances measured in cold, mostly sputtered multilayers by a factor of 1.8 on average, with 16 too high, and several off by over threefold. A magnet counted by a quarter of the sum of its two spins' resistances. Without the 4 pairs that mix most in those samples the mean factor was 1.6. Where two pairs' measurements differ by over 75%, it ordered them rightly 83% of the time. Through a layer of h-BN it was many orders of magnitude under the one measurement, whose transferred sheet may not have been in clean contact. We found no usable measurement for a conducting liner, a residue or a compound's join. As a second code, SIESTA with TBtrans repeated 88 of our smaller junctions in PBEsol, on the same structures and by the same formula. Of those, 53 had a liner or residue, and 81 were drawn at random. It gave no result on 2 more. It hadn't finished 2 more. Our DFT code's whole resistance differed from SIESTA's by a median 1.9%, and by at most 17%.", "adhesion": "Works of adhesion missed our lab check, on 12 similar pairs, nearly all with Cu. Clean cells at 0 K differed from the measurements, most of which were made hot, by 99% of their size on average (10 too high).", "our_tests_of_these_stacks": "In 12 stacks, longer leads with refined k-points moved the resistance by under 4%, but by 9% through graphene. In eight, denser k-points moved the work by under 1%. Relaxing 4 Å more of each lead moved the work by up to 3%, and the resistance by up to 4% in six joins and by 5, 9 and 21% through three crystalline films. In 12 joins drawn at random, a search of twice the effort from another seed found a form over 0.01 J/m² lower once, by 0.02 J/m². Another orientation can change both values far more. ", "limits": "A real join is often rough, mixed or contaminated. A small repeat has no widely spaced misfit dislocations, and fixes the crystals' orientation and strain. Rock-salt TaN is an exception to that test of the relaxed depth. The given work keeps TaN's Ta face ideal, both in the stack and bare, though the bare face is only a local minimum. "}, "layers_in_r²SCAN": {"lower TaN": {"crystal": "rock salt", "surface_cells": 3, "principal_strains_in_the_plane_percent": [0.5, 0.5], "strain_along_the_normal_percent": -0.7}, "upper Ir": {"crystal": "fcc", "surface_cells": 4, "principal_strains_in_the_plane_percent": [-0.5, -0.5], "strain_along_the_normal_percent": 0.3, "least_angle_between_its_closest_rows_of_metal_atoms_and_those_of_the_crystal_below_deg": 30}, "atoms_added_to_the_lower_and_the_upper_lead's_perfect_face": [0, 0]}, "resistance": {"by_method": {"r²SCAN": {"conductance_per_fOhm_m2": 0.644, "perfect_crystal's_ballistic_conductance_per_fOhm_m2": {"lower TaN": 1.68, "upper Ir": 1.89}, "percent_of_channels_reflected": {"lower TaN": 61.6, "upper Ir": 65.8}, "percent_that_must_reflect_for_want_of_a_channel_at_the_same_wavevector_of_this_cell": {"lower TaN": 4.0, "upper Ir": 15.0}, "change_in_the_resistance_on_every_other_k_point_percent": -0.3}, "PBEsol": {"conductance_per_fOhm_m2": 0.6763, "perfect_crystal's_ballistic_conductance_per_fOhm_m2": {"lower TaN": 1.68, "upper Ir": 1.91}, "percent_of_channels_reflected": {"lower TaN": 59.8, "upper Ir": 64.5}, "percent_that_must_reflect_for_want_of_a_channel_at_the_same_wavevector_of_this_cell": {"lower TaN": 4.0, "upper Ir": 15.0}, "change_in_the_resistance_on_every_other_k_point_percent": 0.4}, "LAK": {"conductance_per_fOhm_m2": 0.623, "perfect_crystal's_ballistic_conductance_per_fOhm_m2": {"lower TaN": 1.68, "upper Ir": 1.86}, "percent_of_channels_reflected": {"lower TaN": 62.8, "upper Ir": 66.5}, "percent_that_must_reflect_for_want_of_a_channel_at_the_same_wavevector_of_this_cell": {"lower TaN": 4.0, "upper Ir": 14.0}, "change_in_the_resistance_on_every_other_k_point_percent": -0.8}, "PBEsol+SOC": {"conductance_per_fOhm_m2": 0.6412, "perfect_crystal's_ballistic_conductance_per_fOhm_m2": {"lower TaN": 1.58, "upper Ir": 1.84}, "percent_of_channels_reflected": {"lower TaN": 59.4, "upper Ir": 65.1}, "percent_that_must_reflect_for_want_of_a_channel_at_the_same_wavevector_of_this_cell": {"lower TaN": 4.0, "upper Ir": 17.0}, "change_in_the_resistance_on_every_other_k_point_percent": -0.7}}, "range_across_methods_as_percent_of_their_mean": 12.1, "what_it_adds_to_a_via_of_10_by_10_nm_in_r²SCAN_ohm": 9.9, "specific_resistance_if_the_join_scattered_every_electron_at_random_from_r²SCAN's_leads_fOhm_m2": 0.563, "from_a_separate_search_with_only_the_TaN's_outer_two_planes_free": {"form": "It's that search's lowest form with whole leads, and its interface may differ from the given form's.", "atoms_added_to_the_lower_and_the_upper_lead's_perfect_face": [0, 0]}}, "adhesion": {"lower TaN | upper Ir": {"work_of_adhesion_J_m2": {"r²SCAN": 6.12, "PBEsol": 6.25, "RPBE": 5.29}, "work_functions_of_the_parted_faces_in_r²SCAN_eV": {"lower half": 4.93, "upper half": 5.57}}}, "with_copper_for_comparison": {"Ta-terminated rock-salt TaN(111) | Cu(111)": {"work_of_adhesion_J_m2": {"r²SCAN": 3.99, "PBEsol": 4.25, "RPBE": 3.27}, "notes": ["These values are for the TaN's ideal Ta face. The lowest form that we found with N moved out from beneath such a face (2 N, where each plane has 9 sites) is 0.26 J/m² lower in r²SCAN (6% of that interface's work). Its resistance in fΩ m² is 1.72 in r²SCAN, 1.6 in PBEsol and 1.77 in LAK. Parting that form where it has such N takes 3.04 J/m² in r²SCAN, counted to bare TaN that keeps the moved N, and not to the ideal bare face, which mostly lies higher.", "It's that search's lowest form with whole leads, and its interface may differ from the given form's."]}, "Cu(111) | Ir(111)": {"work_of_adhesion_J_m2": {"r²SCAN": 3.39, "PBEsol": 3.57, "RPBE": 2.62}}}, "bonds_and_charges_in_r²SCAN": {"lower TaN | upper Ir": {"spacing_of_the_two_first_layers_A": 2.22, "their_ranges_of_heights_A": [0.04, 0.13], "pairs_of_the_two_materials": {"N-Ir": {"shortest_A": 3.57}, "Ta-Ir": {"shortest_A": 2.47, "within_3.43_A": {"per_nm2": 47.3, "mean_A": 2.92}}}, "atoms_at_the_interface": {"lower TaN": {"Ta": {"atoms": 3, "mean_bader_charge_e": 1.57}}, "upper Ir": {"Ir": {"atoms": 4, "mean_bader_charge_e": -0.47}}}}, "the leads' deeper relaxed planes": {"lower TaN": {"N": {"atoms": 6, "mean_bader_charge_e": -1.85}, "Ta": {"atoms": 6, "mean_bader_charge_e": 1.84}}, "upper Ir": {"Ir": {"atoms": 8, "mean_bader_charge_e": -0.01}}}, "net_bader_charge_e_per_nm2": {"lower TaN": 7.6, "upper Ir": -7.6}}, "notes": ["These values are for the TaN's ideal Ta face. The lowest form that we found with N moved out from beneath such a face (1 N, where each plane has 3 sites) is 0.89 J/m² higher in r²SCAN (15% of that interface's work). So small a repeat can't show whether a smaller share would gain."], "structure": {"about": "The relaxed slab. Its first 9 atoms and its next 8 are perfect crystal, which the lower and the upper lead continue.", "cell_A": [[5.4111, 0.0, 0.0], [-2.7056, 4.6861, 0.0], [0.0, 0.0, 34.0]], "atoms_A": [["N", 0.0, 0.0, 9.021], ["N", 0.0, 3.124, 9.021], ["N", 2.706, 1.562, 9.021], ["Ta", 3.607, 0.0, 7.76], ["Ta", -1.804, 3.124, 7.76], ["Ta", 0.902, 1.562, 7.76], ["N", -0.902, 1.562, 6.5], ["N", 1.804, 0.0, 6.5], ["N", 1.804, 3.124, 6.5], ["Ir", 0.363, 2.332, 24.34], ["Ir", 3.069, 2.332, 24.34], ["Ir", 1.716, 4.675, 24.34], ["Ir", -0.99, 4.675, 24.34], ["Ir", 1.716, 3.113, 26.566], ["Ir", -0.99, 3.113, 26.566], ["Ir", 0.363, 0.77, 26.566], ["Ir", 3.069, 0.77, 26.566], ["Ta", 3.445, 0.076, 15.417], ["Ta", 3.515, 3.206, 15.376], ["Ta", 0.822, 1.505, 15.415], ["N", 4.443, 1.62, 14.13], ["N", -0.912, 4.671, 13.972], ["N", 1.612, 3.149, 14.337], ["Ta", 2.57, 1.737, 12.923], ["Ta", 2.59, 4.601, 12.98], ["Ta", 0.073, 3.132, 12.731], ["N", 3.558, 3.156, 11.624], ["N", 0.881, 1.379, 11.615], ["N", 3.587, 0.191, 11.663], ["Ta", 1.682, 3.133, 10.372], ["Ta", -0.844, 1.669, 10.323], ["Ta", -0.823, 4.572, 10.339], ["Ir", -0.988, 4.672, 17.541], ["Ir", 1.805, 4.663, 17.643], ["Ir", 3.036, 2.27, 17.634], ["Ir", 0.339, 2.399, 17.674], ["Ir", 3.088, 0.736, 19.917], ["Ir", 0.383, 0.8, 19.923], ["Ir", -1.024, 3.117, 19.913], ["Ir", 1.722, 3.11, 19.907], ["Ir", 4.423, 1.55, 22.135], ["Ir", 1.729, 1.55, 22.141], ["Ir", 0.36, 3.883, 22.137], ["Ir", 3.064, 3.902, 22.14]]}, "forms_with_N_moved_into_an_interface": {"method": "A separate search moved N from the plane just beneath the Ta face into the interface, and left vacancies. An N counts as moved if it ends beyond the outer Ta plane's mean height. In 225 relaxations, the learned potentials PET-MAD-XS and PET-MAD varied how many moved, their places and the crystals' translation. r²SCAN relaxed their lowest form for 2 counts of moved N. N wasn't taken from deeper planes or dissolved in a neighbour, so a lower form may well exist, and no barrier was calculated. The single points, transmissions and partings are made as for the given form, and the last two only where this one is lower.", "r²SCAN_energy_over_the_lowest_ideal_form_on_the_relaxations'_k_points_J_m2": {"1 N": 0.9, "2 N": 2.24}, "the_lowest": {"form": "At lower TaN | upper Ir, 1 N, for a plane's 3, lies 0.9 Å beyond the mean height of the TaN's outer Ta plane, and 2.1 Å from the nearest atom (Ir) of the other material.", "single_point_energy_over_the_given_form_J_m2": {"r²SCAN": 0.89, "PBEsol": 0.94, "RPBE": 0.82}}}, "run_times": ["r²SCAN relaxation of a bulk crystal, in our DFT code, 2 runs (1 to 2 atoms): 6 to 7 s each on 8 vCPUs (AMD EPYC).", "r²SCAN relaxation of the bulk crystals on their common plane lattice, in our DFT code (2 atoms): 15 s on 16 vCPUs (AMD EPYC).", "search for the stack's forms with the learned potentials PET-MAD-XS and PET-MAD, 4 runs (44 atoms): 259 to 301 s each on 16 vCPUs (AMD EPYC, Intel Xeon).", "r²SCAN relaxation of the stack, in our DFT code, 7 runs (44 atoms): 341 to 783 s each on 16 vCPUs (AMD EPYC).", "r²SCAN single point, in our DFT code, 5 runs (20 to 44 atoms): 237 to 2,976 s each on 16 vCPUs (AMD EPYC, Intel Xeon).", "r²SCAN relaxation of one of the parted halves, in our DFT code, 2 runs (20 to 24 atoms): 29 to 49 s each on 16 vCPUs (AMD EPYC).", "PBEsol relaxation of a bulk crystal, in our DFT code (2 atoms): 16 s on 16 vCPUs (Intel Xeon).", "PBEsol relaxation of a bulk crystal, in our DFT code (1 atoms): 5 s on 8 vCPUs (AMD EPYC).", "PBEsol single point, in our DFT code, 4 runs (20 to 44 atoms): 123 to 406 s each on 16 vCPUs (AMD EPYC).", "RPBE relaxation of a bulk crystal, in our DFT code (2 atoms): 17 s on 16 vCPUs (Intel Xeon).", "RPBE relaxation of a bulk crystal, in our DFT code (1 atoms): 5 s on 8 vCPUs (AMD EPYC).", "RPBE single point, in our DFT code, 4 runs (20 to 44 atoms): 105 to 1,010 s each on 16 vCPUs (AMD EPYC, Intel Xeon).", "r²SCAN transmission in our DFT code, 2 runs (82 to 91 atoms): 50 s each on one H100.", "PBEsol transmission in our DFT code, 2 runs (82 to 91 atoms): 41 to 47 s each on one H100.", "LAK transmission in our DFT code, 2 runs (82 to 91 atoms): 51 to 59 s each on one H100.", "PBEsol+SOC transmission in our DFT code, 2 runs (82 to 91 atoms): 164 to 176 s each on one H100.", "search for forms with N moved into an interface with the learned potentials PET-MAD-XS and PET-MAD (44 atoms): 127 s on 16 vCPUs (AMD EPYC).", "r²SCAN relaxation of the stack, in our DFT code, 2 runs (44 atoms): 23 to 32 s each on one H100."]}